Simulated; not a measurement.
{"formula": "La2LuS3", "space_group": "P-3m1", "property": "orbital make-up of the electronic states", "method": {"name": "r²SCAN, with Löwdin's projections of the states", "program": "our DFT code", "known_error": "In our tests on 61 crystals, our DFT code and VASP agreed within 0.05 eV on a centre and 1 point on a share nine times in ten, but another choice of orbitals often changes a share by 10 to 60% of itself, and typically moves a centre by 0.1 eV, or by 0.3 for an early metal's d and 0.7 for a metal's p."}, "notes": ["Our DFT code projects the states on free atoms' orbitals, made orthogonal by Löwdin's method, and our own script averages over energy, so counts and shares are approximate.", "A shell's centre is the mean energy of the middle 80% of its filled states, over all its element's atoms, and its marks are the means around their 10% and 90% points. Its count includes its share of the bonds, so a formally empty shell has one too.", "Energies are from the Fermi level, and states are counted down to −12 eV, or −17 for La 5d, Lu 5d and S 3p. A shell may have gaps between its marks, so its centre is a mean and needn't be a level. Weight in a distant band can pull a mark far out, and the centre too.", "Densities of states are of both spins, and are converged to about 5%, except beside narrow peaks and in dips. Those at the Fermi level are averaged over about 0.1 eV, so beside a steep edge they take in its tail.", "The rest of the states lies in shells that aren't named, such as most elements' outer s, or in no orbital, as between the atoms. Most metals' empty p shells aren't projected on, so their neighbours' counts and shares take in part of that weight.", "The d shells of La and Lu are wide enough to take in part of the neighbours' states, so their weight in the filled states and at the Fermi level can be too high.", "The f shell of La is empty in the free atom, so its count is mixed in from other states, and its weight in the filled states and at the Fermi level depends much on the projection.", "r²SCAN puts Lu's filled 4f levels too high, so their centre is too shallow.", "These states are calculated without spin–orbit coupling, which would split Lu 4f."], "structure": {"cell": {"a": 3.988, "c": 10.166}, "sites": [["La", "2d", "1/3", "2/3", 0.3272], ["Lu", "1a", 0, 0, 0], ["S", "1b", 0, 0, 0.5], ["S", "2d", "1/3", "2/3", 0.8579]], "relaxed_in": "r²SCAN", "starting_structure": "a calculated one from the Open Quantum Materials Database"}, "values": {"filled_shells": {"La 5d": {"electrons_per_atom": 2.1, "centre_eV": null, "lower_mark_eV": null, "upper_mark_eV": -0.3}, "La 4f": {"electrons_per_atom": 0.2, "centre_eV": -2.36, "lower_mark_eV": -5.2, "upper_mark_eV": -0.1}, "Lu 5d": {"electrons_per_atom": 2.1, "centre_eV": null, "lower_mark_eV": null, "upper_mark_eV": -0.4}, "Lu 4f": {"electrons_per_atom": 14.0, "centre_eV": -6.25, "lower_mark_eV": -6.3, "upper_mark_eV": -6.2}, "S 3p": {"electrons_per_atom": 4.5, "centre_eV": -5.02, "lower_mark_eV": -6.3, "upper_mark_eV": -4.1}}, "states_at_the_fermi_level_per_eV_per_atom": 0.48, "mean_states_per_eV_per_atom_in_ranges_from_the_fermi_level": {"−1.5 to 0 eV": 0.3, "−0.3 to 0 eV": 0.45, "0 to 0.3 eV": 0.51, "0 to 1.5 eV": 0.74}, "shares_at_the_fermi_level_percent": {"La 5d": 53, "Lu 5d": 18, "La 4f": 14, "S 3p": 7, "the rest": 7}, "states_at_the_fermi_level_per_eV_per_atom_of_its_element": {"La 5d": 0.77, "La 4f": 0.2, "Lu 5d": 0.53, "Lu 4f": 0.002, "S 3p": 0.063}}, "ground_state": {"method": "r²SCAN", "program": "our DFT code", "energy_above_hull_meV_per_atom": 11, "magnetic_order": "none"}, "notes_on_the_results": {"notes": ["Part of La 5d lies far down, among the s bands, which pull its lower mark down to −9.9 eV, and can pull its centre too, which comes out at −3.37 eV, so neither is given as a value.", "Part of Lu 5d lies far down, among the s bands, which pull its lower mark down to −12.9 eV, and can pull its centre too, which comes out at −4.88 eV, so neither is given as a value.", "Within 1.5 eV of the Fermi level the density of states, per eV and atom and averaged over about 0.1 eV, is highest (1.79) at the upper end of that range. Within 1.5 eV of the Fermi level it is lowest (0.15) at the lower end of that range."]}, "run_times": {"this_property": ["Our DFT code, r²SCAN single point with density of states (6 atoms, 400 k-points, 2,527-point k-mesh for the density of states): 19 s on 16 vCPUs (Intel Xeon)."]}}